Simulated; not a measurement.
{"formula": "Sr6Y2Al4O15", "space_group": "C2", "property": "orbital make-up of the electronic states", "method": {"name": "r²SCAN, with Löwdin's projections of the states", "program": "our DFT code", "known_error": "In our tests on 61 crystals, our DFT code and VASP agreed within 0.05 eV on a centre and 1 point on a share nine times in ten, but another choice of orbitals often changes a share by 10 to 60% of itself, and typically moves a centre by 0.1 eV, or by 0.3 for an early metal's d and 0.7 for a metal's p."}, "notes": ["Our DFT code projects the states on free atoms' orbitals, made orthogonal by Löwdin's method, and our own script averages over energy, so counts and shares are approximate.", "A shell's centre is the mean energy of the middle 80% of its filled states, over all its element's atoms, and its marks are the means around their 10% and 90% points. Its count includes its share of the bonds, so a formally empty shell has one too.", "What a shell has below the lowest energy that is counted, as in the 2s bands of N, O and F, is left out, so its count can be short.", "Energies are from the valence-band top, and states are counted down to −12 eV. A shell may have gaps between its marks, so its centre is a mean and needn't be a level. Weight in a distant band can pull a mark far out, and the centre too.", "The shares of the highest filled and the lowest empty state are means over any states that are degenerate with them. Those within 0.3 eV can differ, since a flatter band nearby can outweigh that state.", "The empty d shell of Sr is projected on for the shares, and not for the counts.", "The d shells of Sr and Y are wide enough to take in part of the neighbours' states, so their weight in the filled states can be too high.", "The remaining notes are on the crystal's structure and ground state.", "The gap in r²SCAN is typically 20 to 30% too narrow, by our tests."], "caution": "Some of these results are doubtful; see the notes after them.", "structure": {"cell": {"a": 17.58, "b": 5.733, "c": 7.697, "beta": 90.75}, "sites": [["Sr", "2a", 0, 0, 0], ["Sr", "2b", 0, 0.9351, 0.5], ["Sr", "4c", 0.1591, 0.5644, 0.9671], ["Sr", "4c", 0.1733, 0.5451, 0.5042], ["Y", "4c", 0.157, 0.0404, 0.2463], ["Al", "4c", 0.0131, 0.5004, 0.2267], ["Al", "4c", 0.1907, 0.0521, 0.7561], ["O", "2a", 0, 0.5037, 0], ["O", "4c", 0.0432, 0.2159, 0.272], ["O", "4c", 0.0706, 0.6136, 0.6918], ["O", "4c", 0.0883, 0.7039, 0.2589], ["O", "4c", 0.1371, 0.0324, 0.9481], ["O", "4c", 0.1592, 0.0398, 0.5372], ["O", "4c", 0.2399, 0.3199, 0.7667], ["O", "4c", 0.2393, 0.3293, 0.2269]], "relaxed_in": "r²SCAN", "starting_structure": "a calculated one from the Materials Project"}, "values": {"filled_shells": {"Y 4d": {"electrons_per_atom": 1.3, "centre_eV": -2.22, "lower_mark_eV": -3.5, "upper_mark_eV": -1.0}, "Al 3p": {"electrons_per_atom": 0.7, "centre_eV": -2.48, "lower_mark_eV": -3.2, "upper_mark_eV": -1.2}, "O 2p": {"electrons_per_atom": 5.2, "centre_eV": -1.5, "lower_mark_eV": -3.2, "upper_mark_eV": -0.3}}, "shares_within_0.3_eV_of_the_valence_band_top_percent": {"O 2p": 94, "Sr 4d": 3, "the rest": 2}, "shares_within_0.3_eV_of_the_conduction_band_bottom_percent": {"Sr 4d": 10, "O 2p": 5, "Y 4d": 5, "Al 3p": 3, "the rest": 77}, "shares_of_the_highest_filled_state_percent": {"O 2p": 97, "Sr 4d": 1, "the rest": 2}, "shares_of_the_lowest_empty_state_percent": {"Sr 4d": 9, "Y 4d": 4, "Al 3p": 3, "O 2p": 2, "the rest": 82}}, "ground_state": {"method": "r²SCAN", "program": "our DFT code", "energy_above_hull_meV_per_atom": 0, "magnetic_order": "none"}, "notes_on_the_results": {"notes": ["The rest of the states lies in shells that aren't named, such as most elements' outer s, or in no orbital, as between the atoms. At the conduction-band bottom it is so large that the named shells are a poor description. Most metals' empty p shells aren't projected on, so their neighbours' counts and shares take in part of that weight."]}, "run_times": {"this_property": ["Our DFT code, r²SCAN single point with density of states, 2 runs (27 atoms, 100 k-points, 800-point k-mesh for the density of states): 2.1 min each on 16 vCPUs (AMD EPYC).", "Of these, the runs added for the analysis of the shells used 34 vCPU-minutes.", "Of these, the runs added for the analysis of the band edges used 33 vCPU-minutes."]}}